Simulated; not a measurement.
{"formula": "YSc2ZrN4", "space_group": "P2/m", "property": "Bader charges", "method": {"name": "r²SCAN, with Bader's analysis of the density", "program": "our DFT code", "known_error": "In our tests on over 100 crystals, our DFT code's and VASP's mean charges of an element differed by 0.01 e in the median, and by about 0.3 e at most, in perchlorates, where our DFT code's match a calculation with all the electrons."}, "notes": ["A Bader charge is not an oxidation state: in a salt it's usually smaller, and in an alloy it also counts how the atoms share the space.", "Our own script averages the atoms' charges, and gives any maximum of the density on a bond between two like atoms of a non-metal or metalloid to those atoms.", "Electrons between the atoms, as in an electride, count as an atom's unless the density has a maximum there."], "structure": {"cell": {"a": 5.633, "b": 3.265, "c": 5.673, "beta": 109.44}, "sites": [["Y", "1a", 0, 0, 0], ["Sc", "1e", 0.5, 0.5, 0], ["Sc", "1g", 0.5, 0, 0.5], ["Zr", "1f", 0, 0.5, 0.5], ["N", "2m", 0.253, 0, 0.7423], ["N", "2n", 0.2582, 0.5, 0.2634]], "relaxed_in": "r²SCAN", "starting_structure": "a calculated one from the Alexandria database"}, "values": {"mean_charges_e": {"Y": 1.88, "Sc": 1.84, "Zr": 2.15, "N": -1.93}, "mean_basin_volumes_Å3": {"Y": 12.0, "Sc": 9.1, "Zr": 11.4, "N": 14.2}}, "ground_state": {"method": "r²SCAN", "program": "our DFT code", "energy_above_hull_meV_per_atom": 44, "magnetic_order": "none"}, "run_times": {"this_property": ["Our DFT code, r²SCAN single point with Bader charges (8 atoms, 960 k-points): 13 s on 16 vCPUs (Intel Xeon)."]}}